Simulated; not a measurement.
{"formula": "CaP2O6", "space_group": "Cc", "property": "point defect", "of": {"defect": "Fe on Ca's site", "site": ["Ca", "4a", -0.0005, 0.432, 0.508]}, "method": {"name": "r²SCAN supercell at one k-point, searched from several starting structures in PBEsol, corrected for its size, and set against HSE06's band edges", "program": "VASP 6.6.1, with our DFT code for the band edges and the permittivity, and pydefect 0.10.1 for the correction", "known_error": "Twenty-nine levels of Ti to Cu, nearly all in tetrahedral semiconductors, were 0.2 eV from measured ones on average, but both in gaps of over 3.5 eV were 0.8 too high; formation energies were 0.5 eV off for Schottky and Frenkel pairs, nearly all in halides, and a like calculation of neutral oxygen vacancies was 0.8 eV off."}, "notes": ["An electron that might trap itself beside it wasn't sought. Only the nearest neighbours are listed, so longer bonds may be left out.", "The remaining notes are on the crystal's structure and ground state.", "A real form can lie above another if it is made at high pressure or temperature. DFT can also misrank two forms, as r²SCAN puts rutile above anatase, and hcp Co above bcc.", "The gap in r²SCAN is typically 20 to 30% too narrow, by our tests."], "caution": "Some of these results are doubtful; see the notes after them.", "values": {"stable_charges": null, "transition_levels": null, "formation_energy_with_fermi_level_at_valence_band_top_eV": null, "formation_energy_with_fermi_level_in_mid_gap_eV": null}, "structure": {"cell": {"a": 13.694, "b": 20.015, "c": 6.757, "beta": 94.62}, "sites": [["Ca", "4a", 0, 0.0526, 0], ["Ca", "4a", -0.0005, 0.432, 0.508], ["Ca", "4a", 0.2429, 0.3096, 0.5157], ["Ca", "4a", 0.2569, 0.1919, 0.9923], ["P", "4a", 0.0733, 0.2939, 0.1738], ["P", "4a", 0.0854, 0.1681, 0.6642], ["P", "4a", 0.1696, 0.0703, 0.3736], ["P", "4a", 0.1854, 0.4452, 0.8353], ["P", "4a", 0.3173, 0.445, 0.1964], ["P", "4a", 0.3497, 0.0674, 0.6288], ["P", "4a", 0.4196, 0.1774, 0.3646], ["P", "4a", 0.4368, 0.3131, 0.8367], ["O", "4a", 0.0163, 0.2299, 0.2362], ["O", "4a", 0.0295, 0.3059, 0.951], ["O", "4a", 0.0558, 0.3516, 0.3047], ["O", "4a", 0.0768, 0.146, 0.873], ["O", "4a", 0.1029, 0.0159, 0.2922], ["O", "4a", 0.109, 0.4895, 0.9065], ["O", "4a", 0.1126, 0.1048, 0.5414], ["O", "4a", 0.1565, 0.2236, 0.6451], ["O", "4a", 0.1522, 0.3902, 0.6963], ["O", "4a", 0.1785, 0.2745, 0.1696], ["O", "4a", 0.2069, 0.1196, 0.2351], ["O", "4a", 0.2505, 0.4124, 0.0183], ["O", "4a", 0.2586, 0.0347, 0.502], ["O", "4a", 0.2658, 0.4856, 0.7288], ["O", "4a", 0.3183, 0.1124, 0.7867], ["O", "4a", 0.3172, 0.4007, 0.3732], ["O", "4a", 0.3396, 0.2787, 0.8297], ["O", "4a", 0.3515, 0.2301, 0.4209], ["O", "4a", 0.4037, 0.1073, 0.4674], ["O", "4a", 0.4174, 0.0121, 0.6981], ["O", "4a", 0.4175, 0.4629, 0.1406], ["O", "4a", 0.4217, 0.1623, 0.1483], ["O", "4a", 0.4393, 0.3802, 0.745], ["O", "4a", 0.4789, 0.3134, 0.0656]], "relaxed_in": "r²SCAN", "starting_structure": "a measured one from the Crystallography Open Database"}, "ground_state": {"method": "r²SCAN", "program": "our DFT code", "energy_above_hull_meV_per_atom": 18, "magnetic_order": "none"}, "notes_on_the_results": {"notes": ["Charges from +2 to −4 were calculated, in a supercell of 144 atoms whose images lie 13.5 Å apart. There, at one mean-value k-point, away from Γ, VASP relaxed 43 defect structures with PBEsol, and then, with r²SCAN, the best at each charge that the defect held. A relaxation stops, often at its first step in the second functional, once it is predicted to gain under 4 meV more in the first or 8 meV in the second, and that gain is counted. One that runs out of steps may have up to 50 meV left. The size correction (after Kumagai and Oba) uses a static permittivity of 5.8 to 13.6 by axis. Of three sites it is on the one that is lowest at a charge of 0, by 0.22 and 0.30 eV in PBEsol. Its other charges were started only there, and on another site its levels may differ. Of the four sites that Ca has, only three were calculated.", "The band edges are HSE06's, by our DFT code, 7.7 eV apart. Aligned by the mean electrostatic potential, HSE06's valence-band top lies 0.84 eV below r²SCAN's, and its conduction-band bottom 0.35 eV above r²SCAN's, whose gap is 6.50 eV with the supercell's settings. Unless it is said below, a deep level stays put while those edges move, so its depth changes by that edge's shift.", "The defect's levels aren't settled, since at a charge of −3 and −4 the whole cell rearranged. Started from the same rearrangement, the perfect supercell gains nothing that matters in PBEsol, so the rearrangement is the defect's own, and reaches too far for this cell.", "The study goes on without counting those runs of the defect, so none of the numbers below is settled. As the Fermi level rises through the gap, the defect's charge goes from +1 to 0, then −2, then −4. (+1/0) lies 3.01 eV above the valence-band top and 4.68 eV below the conduction-band bottom. (0/−2) lies 5.80 eV above the valence-band top and 1.90 eV below the conduction-band bottom. It takes more than one electron at once (negative U), and there the charge −1 lies 0.67 eV higher. (−2/−4) lies 6.82 eV above the valence-band top and 0.88 eV below the conduction-band bottom. It takes more than one electron at once (negative U), and there the charge −3 lies 0.45 eV higher.", "At a charge of 0, with four unpaired electrons and 95% of the atoms' spin on one Fe, it has 6 O at 2.12 to 2.28 Å, where Ca had 6 O at 2.29 to 2.55 Å, and 2 O atoms have moved 0.7 to 0.9 Å towards the defect's site. At a charge of +1, with five unpaired electrons and 87% of the atoms' spin on one Fe, it has 6 O at 2.00 to 2.14 Å, where Ca had 6 O at 2.29 to 2.55 Å, and 2 O atoms have moved 0.8 to 0.9 Å towards the defect's site. At a charge of −2, with four unpaired electrons and 94% of the atoms' spin on one Fe, it has 4 O at 2.10 to 2.24 Å and 1 P at 2.31 Å, where Ca had 6 O at 2.29 to 2.55 Å (of which 2 O are now 2.92 to 3.06 Å away), and lies 0.5 Å off the site, and one P atom has moved 1.0 Å towards the defect's site. At a charge of −4, it has 5 O at 1.99 to 2.39 Å and 1 P at 2.10 Å, where Ca had 6 O at 2.29 to 2.55 Å (of which 1 O is now 2.98 Å away), and lies 0.4 Å off the site, and one Ca atom has moved 1.4 Å towards the defect's site.", "Formation energy, not settled: 0.86 eV with the Fermi level in mid-gap (−2.16 eV at the valence-band top and −4.69 eV at the conduction-band bottom), under the conditions of growth that favour the defect most, with chemical potentials, counted from the elements at 0 K, of −1.31 eV for Fe and −6.16 eV for Ca, in equilibrium with solid Ca₄P₆O₁₉ from the Materials Project, solid Ca₂P₆O₁₇ from the Materials Project and solid CaFeP₄O₁₂ from the Materials Project. Where the energy is below zero, the defect would form until it had moved the Fermi level. These energies put the crystal 2 meV per atom above its competing phases of other formulas, which is within the functional's error, so it is taken as level with them, which narrows the chemical potentials' range or fixes them.", "At a charge of +1 the defect can capture an electron from the conduction-band bottom, which frees 4.68 eV. Its luminescence isn't settled, since its levels aren't, so these numbers are only for information. The atoms then move, by 3.6 amu^½ Å in mass-weighted distance, and give 1.23 eV to phonons, so the emission peaks at 3.45 eV. Of that relaxation, 0.42 eV is the correction for the cell's size, mostly for the ions' polarisation beyond it. The motion and its forces are only those within the cell. By the forces that set off that motion, the phonons' mean energy is 86 meV, and so the Huang–Rhys factor is 14. That makes the band 0.76 eV wide at half its height in the cold, and 0.79 eV at 300 K. The two states' parabolas cross 2.4 eV up, which is the classical barrier to capture without light. Any error in HSE06's gap passes into these energies.", "At a charge of +2, −2, −3 and −4 at least one starting structure didn't settle, or rearranged the whole cell, and is left out. Where Fe has a partly filled d or f shell, its levels are less sure, since r²SCAN misplaces such a shell.", "These further numbers aren't settled. States at a charge of −3 and −4 aren't counted, since the whole cell rearranged. If they are counted, then by r²SCAN's own states, at +2, +1, 0, −1, −2, −3 and −4, (−2/−4) lies 1.30 eV below the conduction-band bottom, and the uncounted state at a charge of −3 misses being stable by 0.08 eV.", "The remaining notes are on the crystal's structure and ground state.", "The crystal lies 18 meV per atom above another structure of this formula, a measured one (COD 4000621) in space group Cc too but with its atoms arranged differently."]}, "run_times": {"this_property": ["Our DFT code, r²SCAN single point (72 atoms, 12 k-points): 14 s on 16 vCPUs (AMD EPYC).", "Our DFT code, HSE06 single point with band energies (72 atoms, 6 k-points, bands at 1 k-point): 6.5 min on 32 vCPUs (AMD EPYC).", "Our DFT code, r²SCAN single point with band energies (72 atoms, 24 k-points, bands at 4 k-points): 42 s on 16 vCPUs (AMD EPYC).", "Our DFT code, r²SCAN DFPT Γ-point phonons, permittivity and Born charges with their ground state (72 atoms, 12 k-points, further k-points of its own for the field's response): 9.6 min on 16 vCPUs (AMD EPYC).", "pydefect, finite-size charge corrections, 43 runs: 2 to 3 s each on 4 vCPUs, summing to 94 s.", "Its runs, timed or not, include those on the perfect crystal, and any on an element, but not those behind its hull of competing phases."]}}